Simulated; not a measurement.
{"material": "amorphous Ge₄₁As₂₀Te₃₉", "nominal_atomic_percent": {"As": 20.0, "Ge": 41.0, "Te": 39.0}, "how_its_cells_were_made": "A learned potential (a NEP) cooled 6 melts of about 100 atoms (starting temperature 1200 K) at 0.7 K/ps, under 0.3 GPa, and another, PET-MAD, annealed them. VASP, in r²SCAN+rVV10 without spin, then relaxed each glass's atoms and volume at 0 K. The melts were cooled under a load, which was chosen to bring six trial glasses near their measured densities. So fast a quench leaves more disorder than a real glass has, and the composition may really crystallise or unmix.", "cell": "Number 5 of 6. One cell's values scatter about the glass's.", "atoms_in_the_cell": {"As": 20, "Ge": 41, "Te": 39}, "structure": {"method": "A learned potential's quench, last relaxed in r²SCAN+rVV10 by our DFT code.", "cubic_cell_side_angstrom": 14.367, "positions_angstrom": {"As": [[2.08, 7.19, 6.73], [10.76, 8.01, 13.35], [12.71, 3.13, 14.22], [6.77, 7.8, 0.2], [9.35, 11.5, 6.72], [2.78, 3.41, 5.28], [8.15, 5.67, 11.65], [11.29, 14.1, 1.82], [13.91, 9.03, 1.78], [7.63, 7.16, 4.51], [12.97, 1.25, 12.62], [12.99, 11.31, 1.97], [0.64, 0.12, 13.45], [0.11, 12.31, 3.78], [10.26, 2.94, 14.04], [9.85, 7.99, 9.06], [9.96, 10.24, 13.97], [4.43, 6.94, 10.62], [7.31, 10.29, 7.24], [9.31, 2.18, 4.3]], "Ge": [[7.53, 8.56, 2.4], [9.09, 13.23, 8.57], [1.28, 9.94, 0.24], [8.98, 0.65, 2.32], [0.92, 14.21, 6.27], [4.02, 2.8, 7.43], [9.39, 4.8, 0.97], [3.61, 3.03, 1.12], [1.28, 1.64, 9.71], [3.29, 8.62, 2.5], [13.32, 7.7, 3.97], [2.25, 1.37, 12.09], [5.79, 13.72, 5.13], [11.96, 2.02, 7.26], [11.42, 3.25, 3.69], [12.98, 3.49, 5.59], [4.68, 0.49, 11.88], [8.34, 11.68, 10.48], [4.37, 2.29, 3.66], [2.46, 5.81, 4.69], [0.68, 2.14, 5.15], [6.2, 9.0, 5.43], [10.85, 10.07, 8.17], [0.44, 8.81, 5.7], [0.72, 12.9, 11.43], [5.62, 12.06, 7.07], [7.53, 9.92, 13.58], [7.65, 1.55, 0.23], [9.9, 3.94, 11.83], [10.57, 6.53, 7.22], [11.48, 8.34, 10.93], [8.77, 6.62, 13.81], [5.16, 5.05, 0.69], [3.36, 4.66, 10.67], [4.25, 8.37, 6.89], [10.6, 3.3, 8.81], [12.7, 7.12, 0.5], [4.3, 11.28, 13.81], [6.63, 12.01, 0.22], [12.5, 1.89, 1.95], [14.05, 8.55, 11.03]], "Te": [[0.53, 5.72, 2.98], [12.26, 11.22, 4.49], [13.1, 5.87, 6.71], [2.24, 3.81, 12.99], [11.24, 13.9, 13.58], [6.49, 13.89, 8.7], [7.17, 3.71, 1.96], [5.48, 10.2, 3.12], [1.97, 10.7, 4.76], [6.17, 1.9, 5.85], [2.3, 8.29, 9.94], [9.87, 8.25, 5.39], [5.4, 3.15, 9.98], [4.9, 0.76, 0.33], [3.41, 12.31, 11.49], [8.99, 4.51, 7.12], [3.4, 14.18, 4.06], [0.01, 6.68, 12.86], [1.44, 4.15, 8.89], [9.21, 1.85, 10.43], [7.89, 13.01, 3.69], [4.65, 6.26, 3.28], [2.96, 0.39, 8.0], [3.5, 8.64, 13.92], [3.75, 10.53, 8.32], [0.62, 1.48, 2.59], [13.53, 10.1, 7.74], [2.48, 12.05, 1.19], [9.78, 9.89, 2.17], [10.73, 5.65, 2.99], [13.51, 0.34, 8.59], [11.09, 11.07, 10.68], [7.09, 9.45, 11.06], [6.37, 4.0, 12.59], [7.5, 13.29, 12.42], [10.4, 0.4, 5.92], [11.99, 4.8, 10.48], [13.98, 10.77, 12.73], [5.56, 6.55, 8.26]]}}, "density": {"method": "The volume that VASP's r²SCAN+rVV10 gave after the learned potential's quench.", "known_error": "It was about 4% under the measured density in 32 chalcogenide glasses and films.", "g_per_cm3": 5.29}, "thermal_conductivity": {"method": "Calculated by the harmonic theory of Allen and Feldman, in r²SCAN+rVV10 without spin, by our plane-wave PAW DFT code. That relaxed the cell's atoms again at its volume, to 0.003 eV/Å, and found its force constants by perturbation theory, at 300 eV and Γ. They were interpolated to 4×4×4 wavevectors, with the long-ranged forces of the Born charges. A mode's diffusivity sums its couplings to the others by the heat flux, and we gave that sum's delta function a Gaussian's standard deviation of 0.37 meV, which is four spacings of the lower half of the modes. The modes have Bose–Einstein statistics, and the structure is frozen at every temperature. Anharmonicity, the long free paths of sound waves, any electrons' heat and a film's interfaces are left out.", "known_error": "It usually reads low, and it failed its check on changes. For about 35 chalcogenide glasses and films at room temperature, it gave a median of about 0.75 of the measured value, and 0.6 to 1.15 for eight in ten. Most bulk selenides read about 0.7, as did Ge₂Sb₂Te₅, the best-measured film, while one laboratory's films and two Te-rich glasses mostly read high. It followed the changes among bulk Ge–Ga–Se glasses, but among like tellurides it did worse than assuming none. Other temperatures are unchecked, and many such glasses soften or crystallise below 600 K.", "at_300_k_w_per_m_k": 0.16, "along_x_y_and_z_at_300_k_w_per_m_k": [0.167, 0.136, 0.177], "by_temperature_w_per_m_k": {"100 K": 0.147, "150 K": 0.155, "200 K": 0.158, "250 K": 0.159, "300 K": 0.16, "400 K": 0.161, "500 K": 0.161, "600 K": 0.161}}, "dielectric_response": {"method": "Perturbation theory in r²SCAN+rVV10 by our DFT code, on one shifted k-point, with the ions' part from the harmonic modes at Γ. One soft mode can dominate that part in a cell.", "known_error": "These weren't checked against measurements, and defect levels in a quenched cell's gap can inflate them. In 99 chalcogenide cells the electronic constant was a median 6% above that of a method in VASP, and the static one 9%. In this cell, the program warned that the k-points may be too few for this response.", "electronic_dielectric_constant": 18.9, "static_dielectric_constant": 33.9, "mean_born_charges_e": {"As": -0.26, "Ge": 1.52, "Te": -1.46}}, "run_times": ["r²SCAN+rVV10 relaxation, perturbation theory with a field and Allen–Feldman sums in our DFT code (100 atoms): 1,025 s on 16 vCPUs (AMD EPYC)."]}